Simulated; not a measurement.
{"material": "HfO2 with Gd on 6.25% of the cation sites and F on 3.12% of the anion sites, stress-free", "wanted": "its permittivity, stiffness and piezoelectric constants", "series": ["Fluorite oxides with 2 Gd on cation sites and 2 F on anion sites, in a cell of 32 formula units, stress-free: the host changes", "HfO2 with 2 X on cation sites and 2 F on anion sites, in a cell of 32 formula units, stress-free: the element X changes", "HfO2 with n Gd on cation sites and n F on anion sites, in a cell of 32 formula units, stress-free: the number n changes"], "method": "Plane-wave PAW DFT in our DFT code, at 0 K, in a neutral periodic cell of 32 formula units, Hf30Gd2O62F2, with a smooth cutoff centred at 570 eV (510 in HSE06). Structures were searched with the learned potential PET-MAD, and relaxed on the forces of r²SCAN+rVV10. The cations are in one fixed quasi-random arrangement. Vacancies and guest anions are on the lowest sites that a search of each stress-free phase found. The search for the tetragonal phase leans against forms in which Hf and Zr lose their eighth bond, so such a form can lie lower. The cell's edges are relaxed and its angles held, but for the monoclinic one. The 4f shell of Gd is held in the core. Values in r²SCAN, PBEsol, LDA and HSE06 are each relaxed again in that functional, on its own lattice. Gaps are between the last filled and the first empty level on four k-points that include Γ, after a search for lower electronic states. Optical permittivities and Born charges are by perturbation theory, on k-points that our DFT code refines. The ions' harmonic response, the stiffness and the Berry phases are by finite differences on the k-point (¼, ¼, ¼), and in HSE06 on those four points.", "definitions": "Permittivities are relative and at fixed strain, stiffnesses are at fixed field, and piezoelectric constants are the proper ones. All are those of one domain, with no part from moving walls, hopping defects or a change of phase. Axes 1, 2 and 3 are x, y and z, which lie along or near each cell's a, b and c. In the polar phase a is the long axis, and c points along the polarisation as counted from the fluorite structure. The tetragonal phase has a cell like the fluorite's, and its fourfold axis is that of its largest shift, which is usually a. d33f is along c, with the plane across it clamped. A mean is a third of the trace. The effective polar frequency is that at which one vibration with all the Born charges' strength would give the ions' part of the permittivity. The shifts are means along axis 3, for a field or a strain along it, and linearity is tested only there. Coordinations are Hoppe's effective ones.", "known_errors": ["Mean errors of r²SCAN+rVV10 against measurements at room temperature, with marks that were set beforehand: monoclinic and polar fluorites' static permittivity, 17% on 4 values (mark 25%); bulk yttria-stabilised zirconia's static permittivity, 21% on 4 values (mark 20%) and 44% on 1 change with doping, which misses; doped tetragonal and cubic films' static permittivity, 41% on 6 values (mark 25%), which misses; yttria-stabilised zirconia's optical permittivity, 9% on 1 value (mark 10%).", "For HfO2 and its alloys alone, the sizes were off by these amounts: static permittivity −31 to +145% (8 values).", "For ZrO2 and its alloys alone, the sizes were off by these amounts: static permittivity −11 to +27% (6 values); optical permittivity +9% (1 value).", "Laboratories differ by up to about half on these permittivities. Stiffnesses, piezoelectric constants, strained films and uncompensated vacancies weren't checked against measurements.", "Against denser k-meshes, in one or two doped cells, the semilocal permittivities, stiffnesses and e33 moved by 0.2% at most, and the shears' e by under 2%, but the one k-point splits tetragonal HfO2's two equal principal values by up to 6%.", "In 16 polar cells VASP, along our DFT code's patterns of shifts, differed on average by 2.9% in the ions' part of ε33, 3.7% in e33 and 0.6% in C33.", "In 3 doped hafnias, the standard deviation between two or three quasi-random arrangements was 0 to 2% in the monoclinic phase's mean static permittivity, 1 to 5% in the polar one's, 18 to 39% in the tetragonal one's and 7 to 43% in e33.", "In 5 doped zirconias, the standard deviation between two or three quasi-random arrangements was 0 to 1% in the monoclinic phase's mean static permittivity, 1 to 10% in the polar one's, 2 to 7% in the tetragonal one's and 3 to 32% in e33."], "doubts": ["Some of these results are doubtful; see the notes after them."], "phases": {"polar orthorhombic (Pca2₁)": {"mean_static_permittivity": {"r²SCAN+rVV10": 20.8, "r²SCAN": 21.5, "PBEsol": 22.1, "LDA": 20.9, "HSE06": 20.8}, "static_permittivity_11_22_33": {"r²SCAN+rVV10": [18.4, 22.3, 21.7], "r²SCAN": [18.9, 23.3, 22.4], "PBEsol": [19.5, 24.2, 22.6], "LDA": [18.6, 22.9, 21.2], "HSE06": [18.2, 22.2, 21.8]}, "mean_optical_permittivity": {"r²SCAN+rVV10": 4.64, "r²SCAN": 4.61, "PBEsol": 5.03, "LDA": 5.05, "HSE06": 4.33}, "e33_C_per_m2": {"r²SCAN+rVV10": -1.37, "r²SCAN": -1.25, "PBEsol": -1.28, "LDA": -1.41, "HSE06": -1.25}, "e31_C_per_m2": {"r²SCAN+rVV10": -1.53, "r²SCAN": -1.8, "PBEsol": -1.5, "LDA": -1.22, "HSE06": -1.84}, "e32_C_per_m2": {"r²SCAN+rVV10": -1.37, "r²SCAN": -1.38, "PBEsol": -1.32, "LDA": -1.28, "HSE06": -1.33}, "e15_C_per_m2": {"r²SCAN+rVV10": -0.22, "r²SCAN": -0.29, "PBEsol": -0.22, "LDA": -0.14, "HSE06": -0.31}, "e24_C_per_m2": {"r²SCAN+rVV10": 0.66, "r²SCAN": 0.64, "PBEsol": 0.69, "LDA": 0.73, "HSE06": 0.55}, "d33_pm_per_V": {"r²SCAN+rVV10": -2.1, "r²SCAN": -1.6, "PBEsol": -2.0, "LDA": -2.5, "HSE06": -1.6}, "d31_pm_per_V": {"r²SCAN+rVV10": -2.6, "r²SCAN": -3.9, "PBEsol": -2.8, "LDA": -1.5, "HSE06": -4.2}, "d32_pm_per_V": {"r²SCAN+rVV10": -1.7, "r²SCAN": -1.5, "PBEsol": -1.7, "LDA": -1.7, "HSE06": -1.3}, "d15_pm_per_V": {"r²SCAN+rVV10": -2.4, "r²SCAN": -3.4, "PBEsol": -2.6, "LDA": -1.5, "HSE06": -3.7}, "d24_pm_per_V": {"r²SCAN+rVV10": 7.1, "r²SCAN": 7.1, "PBEsol": 8.1, "LDA": 8.1, "HSE06": 6.0}, "d33f_pm_per_V": {"r²SCAN+rVV10": -3.49, "r²SCAN": -3.19, "PBEsol": -3.41, "LDA": -3.6, "HSE06": -3.15}, "C11_C22_C33_GPa": {"r²SCAN+rVV10": [385, 403, 395], "r²SCAN": [361, 401, 397], "PBEsol": [368, 385, 380], "LDA": [406, 406, 394], "HSE06": [352, 406, 402]}, "C23_C13_C12_GPa": {"r²SCAN+rVV10": [134, 117, 153], "r²SCAN": [132, 108, 142], "PBEsol": [131, 116, 148], "LDA": [141, 133, 168], "HSE06": [132, 103, 138]}, "C44_C55_C66_GPa": {"r²SCAN+rVV10": [92, 91, 131], "r²SCAN": [91, 85, 126], "PBEsol": [86, 85, 123], "LDA": [90, 94, 133], "HSE06": [93, 83, 125]}, "Hill_bulk_and_shear_moduli_GPa": {"r²SCAN+rVV10": [221, 113], "r²SCAN": [213, 110], "PBEsol": [213, 106], "LDA": [232, 113], "HSE06": [211, 110]}, "gap_eV": {"r²SCAN+rVV10": 4.92, "r²SCAN": 4.93, "PBEsol": 4.33, "LDA": 4.31, "HSE06": 6.09}, "lattice_constants_A": {"r²SCAN+rVV10": [5.255, 5.046, 5.075], "r²SCAN": [5.272, 5.059, 5.09], "PBEsol": [5.252, 5.045, 5.072], "LDA": [5.203, 5.005, 5.028], "HSE06": [5.271, 5.062, 5.093]}, "what_explains_them_in_r²SCAN+rVV10": {"volume_per_cation_site_A3": 33.64, "density_g_per_cm3": 10.333, "by_element": {"Gd": {"coordination": 6.8, "bond_A": 2.282, "bader_charge_e": 2.22, "mean_born_charge_e": 4.04, "shift_against_O_pm_per_MV_per_cm": 0.85, "shift_against_O_pm_per_percent_of_strain": -1.77}, "Hf": {"coordination": 6.7, "bond_A": 2.132, "bader_charge_e": 2.73, "mean_born_charge_e": 5.18, "shift_against_O_pm_per_MV_per_cm": 0.69, "shift_against_O_pm_per_percent_of_strain": -0.97}, "O": {"coordination": 3.4, "bond_A": 2.135, "bader_charge_e": -1.37, "mean_born_charge_e": -2.58}, "F": {"coordination": 2.9, "bond_A": 2.211, "bader_charge_e": -0.82, "mean_born_charge_e": -1.56, "shift_against_O_pm_per_MV_per_cm": -0.35, "shift_against_O_pm_per_percent_of_strain": 0.95}}, "largest_shear_stress_that_the_held_shape_leaves_GPa": 0.7, "anions'_mean_polar_shift_A": 0.28, "vacancies'_and_guest_anions'_sites": [{"what": "F", "bonded_sites": ["Gd", "Hf", "Hf"], "nearest_dopant_A": 2.2}, {"what": "F", "bonded_sites": ["Gd", "Hf", "Hf"], "nearest_dopant_A": 2.0}], "effective_polar_frequency_per_cm": 305, "ions'_part_of_the_permittivity_33": {"linear": 17.1, "between fields of ±1 MV/cm": 17.1}, "with_the_ions_clamped": {"e33_C_per_m2": 0.59, "C33_GPa": 445}, "ions'_part_of_e33_C_per_m2": {"linear": -1.95, "between strains of ±0.5%": -1.96}}}, "tetragonal (P4₂/nmc)": {"mean_static_permittivity": {"r²SCAN+rVV10": 48.2, "r²SCAN": 44.8, "PBEsol": 47.1, "LDA": 42.1, "HSE06": 30.5}, "static_permittivity's_principal_values": {"r²SCAN+rVV10": [19.0, 50.3, 75.2], "r²SCAN": [19.0, 47.5, 67.9], "PBEsol": [20.2, 49.2, 71.9], "LDA": [20.3, 49.0, 57.1], "HSE06": [18.5, 33.4, 39.7]}, "mean_optical_permittivity": {"r²SCAN+rVV10": 4.65, "r²SCAN": 4.62, "PBEsol": 5.04, "LDA": 5.08, "HSE06": 4.33}, "Hill_bulk_and_shear_moduli_GPa": {"r²SCAN+rVV10": [196, 66]}, "gap_eV": {"r²SCAN+rVV10": 5.0, "r²SCAN": 5.05, "PBEsol": 4.42, "LDA": 4.38, "HSE06": 6.21}, "lattice_constants_A": {"r²SCAN+rVV10": [5.193, 5.082, 5.093], "r²SCAN": [5.221, 5.092, 5.109], "PBEsol": [5.186, 5.08, 5.092], "LDA": [5.125, 5.037, 5.047], "HSE06": [5.237, 5.094, 5.114]}, "share_of_Hf_and_Zr_with_eight_bonds_of_those_that_vacancies_allow": {"r²SCAN+rVV10": 0.7, "r²SCAN": 0.6, "PBEsol": 0.67, "LDA": 0.7, "HSE06": 0.43}, "what_explains_them_in_r²SCAN+rVV10": {"volume_per_cation_site_A3": 33.6, "density_g_per_cm3": 10.346, "by_element": {"Gd": {"coordination": 7.6, "bond_A": 2.336, "bader_charge_e": 2.22, "mean_born_charge_e": 4.01, "shift_against_O_pm_per_MV_per_cm": 1.68}, "Hf": {"coordination": 6.5, "bond_A": 2.131, "bader_charge_e": 2.74, "mean_born_charge_e": 5.21, "shift_against_O_pm_per_MV_per_cm": 1.97}, "O": {"coordination": 3.3, "bond_A": 2.139, "bader_charge_e": -1.37, "mean_born_charge_e": -2.6}, "F": {"coordination": 2.7, "bond_A": 2.192, "bader_charge_e": -0.81, "mean_born_charge_e": -1.57, "shift_against_O_pm_per_MV_per_cm": -0.99}}, "largest_shear_stress_that_the_held_shape_leaves_GPa": 0.5, "anions'_mean_tetragonal_shift_along_a_b_c_A": [0.27, 0.01, 0.04], "vacancies'_and_guest_anions'_sites": [{"what": "F", "bonded_sites": ["Gd", "Hf", "Hf", "Hf"], "nearest_dopant_A": 2.4}, {"what": "F", "bonded_sites": ["Hf", "Hf", "Hf", "Hf"], "nearest_dopant_A": 4.3}], "effective_polar_frequency_per_cm": 185, "ions'_part_of_the_permittivity_33": {"linear": 45.6, "between fields of ±1 MV/cm": 45.4}}}, "monoclinic (P2₁/c)": {"mean_static_permittivity": {"r²SCAN+rVV10": 17.1, "r²SCAN": 17.5, "PBEsol": 18.0, "LDA": 17.2, "HSE06": 16.9}, "static_permittivity's_principal_values": {"r²SCAN+rVV10": [14.4, 17.8, 19.3], "r²SCAN": [14.8, 18.1, 19.7], "PBEsol": [15.2, 18.6, 20.4], "LDA": [14.4, 17.8, 19.5], "HSE06": [14.5, 17.3, 18.9]}, "mean_optical_permittivity": {"r²SCAN+rVV10": 4.49, "r²SCAN": 4.46, "PBEsol": 4.85, "LDA": 4.88, "HSE06": 4.18}, "Hill_bulk_and_shear_moduli_GPa": {"r²SCAN+rVV10": [184, 97]}, "gap_eV": {"r²SCAN+rVV10": 4.65, "r²SCAN": 4.66, "PBEsol": 4.05, "LDA": 4.01, "HSE06": 5.81}, "lattice_constants_A": {"r²SCAN+rVV10": [5.285, 5.127, 5.203], "r²SCAN": [5.322, 5.151, 5.201], "PBEsol": [5.296, 5.133, 5.195], "LDA": [5.239, 5.085, 5.159], "HSE06": [5.33, 5.164, 5.193]}, "what_explains_them_in_r²SCAN+rVV10": {"angles_deg": [90.0, 90.0, 99.2], "volume_per_cation_site_A3": 34.8, "density_g_per_cm3": 9.99, "by_element": {"Gd": {"coordination": 6.8, "bond_A": 2.271, "bader_charge_e": 2.21, "mean_born_charge_e": 3.99, "shift_against_O_pm_per_MV_per_cm": 0.48}, "Hf": {"coordination": 6.7, "bond_A": 2.128, "bader_charge_e": 2.72, "mean_born_charge_e": 5.11, "shift_against_O_pm_per_MV_per_cm": 0.5}, "O": {"coordination": 3.4, "bond_A": 2.133, "bader_charge_e": -1.36, "mean_born_charge_e": -2.55}, "F": {"coordination": 2.8, "bond_A": 2.204, "bader_charge_e": -0.81, "mean_born_charge_e": -1.54, "shift_against_O_pm_per_MV_per_cm": -0.1}}, "largest_shear_stress_that_the_held_shape_leaves_GPa": 0.6, "vacancies'_and_guest_anions'_sites": [{"what": "F", "bonded_sites": ["Gd", "Hf", "Hf"], "nearest_dopant_A": 2.1}, {"what": "F", "bonded_sites": ["Gd", "Hf", "Hf"], "nearest_dopant_A": 2.0}], "effective_polar_frequency_per_cm": 339, "ions'_part_of_the_permittivity_33": {"linear": 13.3, "between fields of ±1 MV/cm": 13.3}}}}, "changes": {"from": "HfO2, stress-free", "the polar phase's mean static permittivity": {"r²SCAN+rVV10": -0.1, "r²SCAN": -0.1, "PBEsol": -0.2, "LDA": -0.2, "HSE06": 0.0, "methods_agree_on_the_sign": "too close to tell"}, "the polar phase's e33, in C/m²": {"r²SCAN+rVV10": 0.03, "r²SCAN": 0.02, "PBEsol": 0.06, "LDA": 0.06, "HSE06": 0.05, "methods_agree_on_the_sign": "yes"}, "the polar phase's d33 with its plane clamped, in pm/V": {"r²SCAN+rVV10": -0.07, "r²SCAN": -0.09, "PBEsol": 0.01, "LDA": 0.04, "HSE06": -0.04, "methods_agree_on_the_sign": "too close to tell"}, "the tetragonal phase's mean static permittivity": {"r²SCAN+rVV10": -31.4, "r²SCAN": -77.3, "PBEsol": -38.3, "LDA": -14.1, "HSE06": -50.8, "methods_agree_on_the_sign": "yes"}, "the monoclinic phase's mean static permittivity": {"r²SCAN+rVV10": -0.2, "r²SCAN": -0.1, "PBEsol": -0.2, "LDA": -0.3, "HSE06": -0.1, "methods_agree_on_the_sign": "too close to tell"}}, "r²SCAN+rVV10_structure_of_the_polar_phase": {"cell_A": [[10.511, 0.0, 0.0], [0.0, 10.092, 0.0], [0.0, 0.0, 10.149]], "fractional_positions": {"Gd": "0.9909 0.9934 0.0045; 0.7660 0.4851 0.7474", "Hf": "0.9842 0.9906 0.5004; 0.0179 0.7563 0.7488; 0.0178 0.7575 0.2500; 0.9846 0.4924 0.0016; 0.9836 0.4922 0.4948; 0.0242 0.2705 0.7467; 0.0162 0.2613 0.2514; 0.7555 0.9843 0.7437; 0.7663 0.9924 0.2530; 0.7365 0.7671 0.0098; 0.7339 0.7566 0.4955; 0.7657 0.4913 0.2485; 0.7340 0.2583 0.0020; 0.7340 0.2550 0.4975; 0.4820 0.9936 0.0006; 0.4817 0.9912 0.4975; 0.5055 0.7627 0.7478; 0.5149 0.7581 0.2480; 0.4847 0.4897 0.0027; 0.4855 0.4881 0.5012; 0.5157 0.2554 0.7502; 0.5159 0.2586 0.2500; 0.2625 0.9916 0.7505; 0.2663 0.9911 0.2508; 0.2352 0.7559 0.9990; 0.2326 0.7570 0.4993; 0.2707 0.4915 0.7507; 0.2679 0.4919 0.2525; 0.2334 0.2630 0.0042; 0.2344 0.2563 0.4993", "O": "0.8571 0.8580 0.8710; 0.8831 0.8538 0.6255; 0.8678 0.8559 0.3773; 0.8762 0.8474 0.1328; 0.9409 0.5933 0.8254; 0.8210 0.5912 0.5529; 0.9363 0.5867 0.3119; 0.8130 0.5887 0.0621; 0.8801 0.3383 0.8792; 0.8894 0.3501 0.6175; 0.8645 0.3558 0.3733; 0.8822 0.3595 0.1269; 0.8145 0.0854 0.5672; 0.9340 0.0908 0.3204; 0.8091 0.0947 0.0785; 0.6106 0.8914 0.8748; 0.6299 0.8877 0.6249; 0.6146 0.8928 0.3754; 0.6318 0.8987 0.1267; 0.5723 0.6522 0.5790; 0.6843 0.6624 0.3156; 0.5684 0.6610 0.0676; 0.6114 0.3863 0.8792; 0.6268 0.3814 0.6175; 0.6168 0.3951 0.3724; 0.6325 0.3947 0.1258; 0.6870 0.1552 0.8215; 0.5684 0.1498 0.5743; 0.6801 0.1587 0.3222; 0.5627 0.1617 0.0703; 0.3648 0.8560 0.8736; 0.3814 0.8552 0.6235; 0.3650 0.8540 0.3736; 0.3860 0.8566 0.1233; 0.4410 0.5894 0.8215; 0.3205 0.5906 0.5710; 0.4356 0.5903 0.3215; 0.3194 0.5908 0.0723; 0.3667 0.3556 0.8755; 0.3833 0.3527 0.6256; 0.3675 0.3548 0.3760; 0.3825 0.3556 0.1268; 0.4300 0.0894 0.8201; 0.3162 0.0891 0.5707; 0.4329 0.0901 0.3210; 0.3139 0.0900 0.0703; 0.1214 0.8867 0.8678; 0.1336 0.8944 0.6221; 0.1160 0.8939 0.3752; 0.1414 0.8863 0.1303; 0.1896 0.6582 0.8177; 0.0684 0.6582 0.5700; 0.1832 0.6577 0.3229; 0.0665 0.6623 0.0683; 0.1226 0.3989 0.8757; 0.1360 0.3949 0.6264; 0.1183 0.3933 0.3765; 0.1347 0.4042 0.1274; 0.1742 0.1552 0.8275; 0.0692 0.1582 0.5725; 0.1836 0.1590 0.3222; 0.0700 0.1772 0.0774", "F": "0.9331 0.0881 0.7972; 0.6821 0.6721 0.8240"}}, "notes_on_the_results": {"doubts": ["In every method the tetragonal cell has distorted with the cell's own period, and only 43 to 70% of the Hf and Zr that could have eight bonds keep them. That can halve its permittivity."]}, "run_times": ["one phase's search with PET-MAD, and its r²SCAN+rVV10 relaxations in our DFT code, 6 runs (96 atoms): 785 to 3,242 s each on 8 vCPUs (Intel Xeon).", "r²SCAN+rVV10 relaxations and responses to fields and strains, for 3 phases, in our DFT code (96 atoms): 3,607 s on 16 vCPUs (AMD EPYC).", "the phases relaxed again in r²SCAN, in our DFT code, with steps from PET-MAD (96 atoms): 266 s on 8 vCPUs (Intel Xeon).", "r²SCAN relaxations and responses to fields and strains, for 3 phases, in our DFT code (96 atoms): 5,528 s on 16 vCPUs (Intel Xeon).", "the phases relaxed again in PBEsol, in our DFT code, with steps from PET-MAD (96 atoms): 337 s on 8 vCPUs (Intel Xeon).", "PBEsol relaxations and responses to fields and strains, for 3 phases, in our DFT code (96 atoms): 2,285 s on 16 vCPUs (Intel Xeon).", "the phases relaxed again in LDA, in our DFT code, with steps from PET-MAD (96 atoms): 182 s on 8 vCPUs (Intel Xeon).", "LDA relaxations and responses to fields and strains, for 3 phases, in our DFT code (96 atoms): 2,781 s on 16 vCPUs (Intel Xeon).", "HSE06 relaxations and responses to fields and strains, for 3 phases, in our DFT code (96 atoms): 19,624 s on 16 vCPUs (AMD EPYC)."]}